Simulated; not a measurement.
{"formula": "Hf4Ti2In3", "space_group": "C2/m", "property": "Bader charges", "method": {"name": "r²SCAN, with Bader's analysis of the density", "program": "our DFT code", "known_error": "In our tests on over 100 crystals, our DFT code's and VASP's mean charges of an element differed by 0.01 e in the median, and by about 0.3 e at most, in perchlorates, where our DFT code's match a calculation with all the electrons."}, "notes": ["Sites are numbered by element in the order of the structure's list, and are given only where an element's atoms differ by 0.05 e or more.", "A Bader charge is not an oxidation state: in a salt it's usually smaller, and in an alloy it also counts how the atoms share the space.", "Our own script averages the atoms' charges, and gives any maximum of the density on a bond between two like atoms of a non-metal or metalloid to those atoms.", "Electrons between the atoms, as in an electride, count as an atom's unless the density has a maximum there.", "The values leave out spin–orbit coupling."], "caution": "The crystal's structure or ground state is in some doubt; see the notes after the results.", "values": {"mean_charges_e": {"Hf": 0.47, "Ti": 0.71, "In": -1.1}, "charges_of_unlike_sites_e": {"Hf1": 0.39, "Hf2": 0.56, "In1": -1.15, "In2": -1.07}, "mean_basin_volumes_Å3": {"Hf": 20.0, "Ti": 14.8, "In": 25.6}}, "structure": {"cell": {"a": 13.883, "b": 4.072, "c": 6.983, "beta": 109.01}, "sites": [["Hf", "4i", 0.2237, 0, 0.3276], ["Hf", "4i", 0.4447, 0, 0.6678], ["Ti", "4i", 0.3314, 0, 1.0003], ["In", "2a", 0, 0, 0], ["In", "4i", 0.1178, 0, 0.6764]], "relaxed_in": "r²SCAN", "starting_structure": "a calculated one from the Alexandria database"}, "ground_state": {"method": "r²SCAN", "program": "our DFT code", "energy_above_hull_meV_per_atom": 34, "magnetic_order": "antiferromagnetic"}, "notes_on_the_results": {"notes": ["The remaining notes are on the crystal's structure and ground state.", "Only some starts reach its moments, and DFT often gives such a metal moments that the real one lacks, so this one's may not be real."]}, "run_times": {"this_property": ["Our DFT code, r²SCAN single point with Bader charges (9 atoms, 525 k-points, spin-polarised): 2.9 min on 16 vCPUs (AMD EPYC)."]}}